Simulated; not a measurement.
{"formula": "KTlHgS2", "space_group": "P2/c", "property": "spin–orbit splittings at the band edges", "method": {"name": "r²SCAN with spin–orbit coupling", "program": "dft", "known_error": "In our tests on 11 semiconductors with no atom heavier than tellurium, r²SCAN's split-off energies were typically 5% under the measured ones (in Carrier and Wei, arXiv:cond-mat/0403409), while its gaps are usually too narrow, and its spin splittings have had only one test against measurement (Sakano et al., arXiv:1205.3005)."}, "notes": ["The bands, and so the gap, were made self-consistent with spin–orbit coupling, with no atom moved.", "The crystal has an inversion, which with time reversal keeps every level twofold, so no band's spins are split.", "Coordinates of k are in the reciprocal axes of the conventional cell.", "The remaining notes are on the crystal's structure and ground state.", "The gap in r²SCAN+rVV10 is typically 20 to 30% too narrow, by our tests."], "caution": "The crystal's structure or ground state is in some doubt; see the notes after the results.", "values": {"r²SCAN_gap_without_the_coupling_eV": 1.73, "r²SCAN_gap_with_the_coupling_eV": 1.63, "valence_top_at": "zone-boundary point k = (0.5, 0, 0)", "conduction_bottom_at": "zone-boundary point k = (0.5, 0, 0)", "valence_spin_splitting_meV": 0, "valence_spin_splitting_coefficient_α_eV_Å": 0, "conduction_spin_splitting_meV": 0, "conduction_spin_splitting_coefficient_α_eV_Å": 0}, "structure": {"cell": {"a": 6.949, "b": 5.655, "c": 7.756, "beta": 90.42}, "sites": [["K", "2e", 0, 0.264, 0.25], ["Tl", "2f", 0.5, 0.0413, 0.25], ["Hg", "2b", 0.5, 0.5, 0], ["S", "4g", 0.2382, 0.2859, 0.6103]], "relaxed_in": "r²SCAN+rVV10", "starting_structure": "a calculated one from the Alexandria database"}, "ground_state": {"method": "r²SCAN+rVV10", "program": "dft", "energy_above_hull_meV_per_atom": 78, "magnetic_order": "none"}, "notes_on_the_results": {"notes": ["Without the coupling, neither edge is a threefold level that lies clear of the other bands, so no split-off energy is given.", "The remaining notes are on the crystal's structure and ground state.", "The crystal's relaxation moved far from the starting structure.", "The crystal's strongest bonds, judged by their lengths, formed layers before its relaxation, and now form a three-dimensional network."]}, "run_times": {"this_property": ["r²SCAN single point, 2 runs (10 atoms): 15 s (36 k-points) and 33 s (120 k-points) on 4 vCPUs (Intel Xeon).", "r²SCAN single point with band energies (10 atoms, 36 k-points, bands at 92 k-points): 11 s on 16 vCPUs (Intel Xeon).", "r²SCAN single point with band energies (10 atoms, 36 k-points, bands at 32 k-points): 18 s on 4 vCPUs (Intel Xeon).", "r²SCAN+SOC single point with band energies (10 atoms, 36 k-points, with a search for the band edges over many further k-points): 11 s on 16 vCPUs (Intel Xeon).", "Together these used 10 vCPU-minutes."]}}